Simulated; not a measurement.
{"material": "amorphous SiO₂/largely crystalline HfO₂ with an oxide layer of 75% Ta and 25% Pm", "family": "dipole layers between amorphous silica and largely crystalline hafnia", "design": {"dopant": "Pm", "codopant": "Ta", "share": 75}, "added_cations_1e14_per_cm2": {"Pm": 1.81, "Ta": 5.44}, "method": "Learned potentials made this structure. NEP89 quenched the two films, and PET-MAD relaxed them, and then, with every mass set to 25 u, melted the middle of the stack at 5000 K, held it at 3200 K for 4.5 ps, cooled it to 1400 K in 9 ps and then to 100 K, and relaxed it. r²SCAN in our DFT code at 500 eV (PAW, Γ point, dipole correction) then relaxed it for up to 12 steps, towards 0.12 eV/Å. Atoms tagged 0 stayed where the potentials put them, and those tagged 2 moved as one body. The undoped stacks' and crystalline oxides' values were calculated beforehand in our DFT code, with the same PAW files. A threshold shift is the vacuum step of a blank, which is the same stack with a layer of HfO₂, less this stack's. The learned potential is poor for open 4f shells, so it melted La in place of Pm, and only the DFT relaxation tells the two apart. There Pm is trivalent, with its 4f electrons held in the core, so their levels are left out of the gap.", "check_against_measurements": "This method missed its check: for six elements, differences between mean shifts were 0.32 V off, where 0.25 was allowed and predicting no change gives 0.44. That supports a large change's direction, and not its size. The other quantities are unchecked. No measured shift was compared for Pm.", "limits": "There is no silicon channel, gate metal or fixed charge, and the layer was put at the interface by hand. The potentials have no explicit long-range electrostatics. PET-MAD's energies favour large dipoles more than r²SCAN's do, so it probably exaggerates differences between layers. The slab's free faces can set its gap. The melt's height is fixed by an assumed volume for each oxide, which the added thickness mostly repeats.", "note": "This is one small glass. Its step scatters from glass to glass by 0.6 to 1.2 V, depending on the layer, so only the mean of many is a prediction. A state's shares are as our DFT code divides it among the atoms, and another division would give other shares.", "caution": "Some of these results are doubtful; see the notes after them.", "zero_of_the_shifts": "The blank only adds HfO₂ to HfO₂, which should shift nothing, yet its vacuum step lies 0.26 ± 0.05 V from that of the stack with no layer, for an unknown cause. So the zero of these shifts is unsure by about that much, and those from the blank were mostly more negative than the measured ones. This layer's mean shift is negative from the blank and positive from the stack with no layer, so the calculation doesn't show which way it moves a threshold.", "threshold_shift_of_all_cells_V": {"mean": -0.23, "standard_error": 0.068, "cells": 128, "mean_from_the_stack_with_no_layer": 0.035}, "r2SCAN": {"vacuum_step_hafnia_less_silica_eV": -1.854, "slab_gap_eV": 4.089, "highest_filled_state_shares": {"O": 0.95, "Si": 0.01, "Hf": 0.01, "Ta": 0.03, "Pm": 0.0}, "lowest_empty_state_shares": {"O": 0.41, "Si": 0.0, "Hf": 0.4, "Ta": 0.19, "Pm": 0.0}, "threshold_shift_V": 0.904, "largest_force_left_eV_per_angstrom": 0.208, "dopants": {"Pm": {"effective_coordination_number": 6.93, "oxygen_bond_angstrom": 2.435, "share_of_its_oxygens_on_Si": 0.25, "share_of_its_oxygens_on_Hf": 0.38}, "Ta": {"effective_coordination_number": 4.72, "oxygen_bond_angstrom": 1.92, "share_of_its_oxygens_on_Si": 0.33, "share_of_its_oxygens_on_Hf": 0.41}}, "Si_O_Si_bridges": 43, "oxygens_on_one_Si": 10, "O_O_bonds": 0}, "structure_from_the_learned_potentials": {"cell_angstrom": [10.5, 10.5, 30.0], "elements": "O O O O Si O O Si O O O Si O O Si O O Si O O O O O O O O O O Si O Si O Si O O Si O Si O O O O Si O Si O O Si O O Si Si Si O O Si O O O O O Si Si O Si Si O Si Si Si O O O O O O O O O O Hf Hf Hf Hf Hf O Hf O O Hf Hf O O O O O O O O Hf O O O Hf Hf O Hf O O Hf Hf O Hf O O Hf O O O O O O Hf O O Hf Hf Hf O O Hf Hf Hf O Hf O O O O O O O O O Ta O O O Ta O Ta O O O O O O Pm Ta O O O O O O O Ta O Ta Pm", "tags": "01000010101100001000110010110110011101110110101010101000111111100011011021212121222121112212122222112212122111122221211112211211211122221111122111111111111111111111111111", "positions_angstrom": [[1.927, 1.31, 7.871], [8.617, 8.005, 12.504], [3.949, 4.829, 6.1], [0.362, 1.265, 5.75], [1.901, 1.433, 6.238], [4.692, 8.739, 5.615], [7.586, 5.655, 12.636], [2.369, 4.428, 6.229], [1.158, 1.786, 15.253], [0.579, 6.617, 7.673], [1.95, 6.755, 11.164], [6.475, 4.533, 12.294], [9.398, 4.539, 7.451], [5.057, 4.369, 8.3], [8.849, 8.543, 6.295], [2.846, 0.21, 5.723], [0.979, 8.829, 12.419], [0.757, 1.27, 8.987], [10.086, 7.746, 5.574], [2.122, 8.178, 6.094], [9.804, 0.168, 11.987], [10.133, 5.965, 12.133], [7.41, 8.107, 5.662], [7.438, 3.297, 8.676], [5.167, 2.541, 10.169], [5.612, 6.641, 6.909], [4.673, 8.386, 10.127], [3.463, 8.622, 12.443], [5.364, 5.053, 6.869], [9.818, 2.751, 12.186], [2.379, 2.29, 14.246], [6.166, 9.104, 7.734], [8.04, 3.655, 7.199], [1.824, 1.884, 12.733], [1.534, 4.221, 11.761], [8.739, 8.162, 9.509], [9.86, 1.13, 8.182], [0.284, 9.686, 11.154], [3.678, 1.537, 14.872], [0.815, 2.454, 10.087], [2.357, 2.89, 5.676], [8.37, 6.708, 10.207], [8.664, 6.503, 11.818], [6.804, 4.389, 6.388], [0.885, 2.743, 11.697], [1.598, 4.3, 7.685], [7.668, 9.154, 10.318], [5.981, 8.136, 6.426], [7.289, 1.302, 10.924], [1.528, 5.65, 5.475], [5.722, 1.067, 10.524], [9.491, 1.085, 6.595], [6.024, 3.713, 9.435], [8.904, 10.156, 6.144], [3.611, 9.394, 7.921], [0.962, 7.053, 6.156], [7.065, 3.096, 12.779], [10.149, 8.544, 10.179], [0.183, 5.183, 9.767], [1.113, 0.011, 10.015], [6.347, 4.686, 10.678], [7.474, 9.048, 11.962], [4.745, 9.034, 11.634], [8.875, 8.168, 7.869], [4.966, 9.235, 8.812], [0.256, 5.11, 8.189], [6.056, 8.345, 12.272], [0.872, 5.553, 11.177], [3.306, 9.262, 6.322], [2.172, 7.664, 12.517], [5.399, 0.247, 9.206], [8.444, 2.309, 6.375], [2.558, 6.622, 24.463], [9.604, 7.979, 20.718], [2.554, 1.373, 24.466], [5.999, 2.813, 20.31], [6.056, 9.062, 24.522], [4.706, 4.747, 15.852], [4.303, 1.413, 22.512], [3.858, 2.927, 17.807], [9.556, 5.251, 22.992], [4.306, 2.666, 24.096], [0.807, 7.915, 24.093], [9.544, 3.907, 18.753], [7.805, 7.915, 24.093], [0.391, 7.793, 15.502], [0.693, 6.669, 20.388], [7.908, 0.237, 18.847], [7.805, 1.415, 22.511], [0.806, 2.665, 24.094], [0.883, 1.502, 20.392], [2.556, 9.063, 24.525], [2.682, 8.288, 17.391], [0.808, 4.136, 22.705], [0.802, 1.414, 22.51], [2.556, 3.814, 24.523], [9.555, 6.619, 24.464], [7.803, 6.665, 22.509], [4.08, 5.469, 18.871], [2.794, 9.57, 18.979], [6.054, 6.622, 24.464], [9.556, 3.811, 24.517], [2.481, 5.512, 20.873], [2.558, 0.001, 22.997], [9.45, 9.364, 19.288], [6.056, 1.373, 24.466], [6.056, 5.252, 22.993], [6.27, 1.723, 16.576], [9.534, 5.421, 20.931], [7.929, 6.593, 20.355], [4.344, 1.768, 20.464], [7.806, 9.388, 22.706], [6.056, 0.002, 22.996], [9.556, 9.059, 24.517], [6.056, 3.813, 24.52], [7.721, 1.701, 20.265], [4.304, 6.663, 22.507], [4.623, 8.506, 19.576], [6.115, 0.228, 20.792], [2.603, 0.263, 20.814], [4.745, 7.191, 14.809], [4.306, 4.136, 22.706], [4.306, 7.914, 24.094], [7.573, 8.285, 19.262], [1.038, 2.52, 18.546], [7.806, 2.666, 24.094], [6.122, 9.67, 18.941], [4.332, 1.285, 16.739], [4.306, 9.386, 22.707], [2.653, 2.848, 20.379], [2.528, 4.23, 18.714], [4.111, 6.728, 20.399], [9.558, 0.001, 22.994], [0.81, 9.388, 22.707], [2.556, 5.251, 22.993], [7.805, 4.138, 22.705], [4.412, 0.511, 18.846], [6.034, 5.951, 20.772], [0.776, 10.449, 18.989], [2.266, 7.974, 20.163], [9.585, 2.697, 20.353], [9.556, 1.369, 24.466], [0.805, 6.662, 22.509], [9.888, 0.002, 16.733], [0.714, 1.26, 17.011], [0.69, 5.13, 19.014], [5.387, 9.669, 16.935], [9.827, 2.812, 16.922], [5.919, 8.051, 15.971], [4.959, 0.16, 11.663], [1.27, 7.175, 16.976], [0.11, 7.698, 18.426], [2.455, 0.431, 17.2], [5.058, 4.902, 13.002], [7.816, 2.784, 18.396], [6.166, 6.89, 17.309], [2.645, 3.882, 14.288], [9.505, 9.387, 14.538], [3.873, 5.39, 14.396], [9.576, 0.219, 20.854], [2.38, 6.643, 13.739], [8.534, 1.55, 14.529], [2.01, 5.46, 16.913], [8.186, 5.393, 18.754], [7.589, 8.452, 15.304], [7.562, 4.048, 15.876], [8.313, 1.628, 12.535], [7.573, 10.298, 12.976], [8.018, 2.386, 16.218], [6.005, 4.54, 17.8]]}, "structure_after_r2SCAN": {"cell_angstrom": [10.5, 10.5, 30.0], "elements": "O O O O Si O O Si O O O Si O O Si O O Si O O O O O O O O O O Si O Si O Si O O Si O Si O O O O Si O Si O O Si O O Si Si Si O O Si O O O O O Si Si O Si Si O Si Si Si O O O O O O O O O O Hf Hf Hf Hf Hf O Hf O O Hf Hf O O O O O O O O Hf O O O Hf Hf O Hf O O Hf Hf O Hf O O Hf O O O O O O Hf O O Hf Hf Hf O O Hf Hf Hf O Hf O O O O O O O O O Ta O O O Ta O Ta O O O O O O Pm Ta O O O O O O O Ta O Ta Pm", "tags": "01000010101100001000110010110110011101110110101010101000111111100011011021212121222121112212122222112212122111122221211112211211211122221111122111111111111111111111111111", "positions_angstrom": [[1.927, 1.31, 7.871], [8.621, 8.073, 12.458], [3.949, 4.829, 6.1], [0.362, 1.265, 5.75], [1.901, 1.433, 6.238], [4.692, 8.739, 5.615], [7.546, 5.718, 12.622], [2.369, 4.428, 6.229], [1.259, 1.701, 14.811], [0.579, 6.617, 7.673], [1.919, 6.857, 11.115], [6.423, 4.598, 12.264], [9.398, 4.539, 7.451], [5.057, 4.369, 8.3], [8.849, 8.543, 6.295], [2.846, 0.21, 5.723], [0.956, 8.883, 12.412], [0.757, 1.27, 8.987], [10.086, 7.746, 5.574], [2.122, 8.178, 6.094], [9.817, 0.197, 11.98], [10.124, 6.023, 12.132], [7.41, 8.107, 5.662], [7.438, 3.297, 8.676], [5.163, 2.574, 10.164], [5.612, 6.641, 6.909], [4.698, 8.4, 10.139], [3.433, 8.721, 12.41], [5.364, 5.053, 6.869], [9.864, 2.797, 12.048], [2.504, 2.286, 13.878], [6.166, 9.104, 7.734], [8.04, 3.655, 7.199], [1.964, 1.914, 12.376], [1.545, 4.311, 11.68], [8.728, 8.19, 9.499], [9.86, 1.13, 8.182], [0.288, 9.724, 11.134], [3.858, 1.609, 14.449], [0.8, 2.559, 9.936], [2.357, 2.89, 5.676], [8.373, 6.745, 10.204], [8.645, 6.548, 11.819], [6.804, 4.389, 6.388], [0.917, 2.837, 11.525], [1.598, 4.3, 7.685], [7.641, 9.181, 10.288], [5.981, 8.136, 6.426], [7.306, 1.334, 10.802], [1.528, 5.65, 5.475], [5.721, 1.099, 10.47], [9.491, 1.085, 6.595], [6.032, 3.737, 9.431], [8.904, 10.156, 6.144], [3.611, 9.394, 7.921], [0.962, 7.053, 6.156], [7.067, 3.147, 12.694], [10.143, 8.618, 10.138], [0.145, 5.244, 9.758], [1.143, 0.073, 10.046], [6.348, 4.742, 10.641], [7.463, 9.106, 11.931], [4.746, 9.087, 11.628], [8.875, 8.168, 7.869], [4.966, 9.235, 8.812], [0.256, 5.11, 8.189], [6.049, 8.42, 12.31], [0.851, 5.645, 11.147], [3.306, 9.262, 6.322], [2.169, 7.727, 12.486], [5.363, 0.268, 9.171], [8.444, 2.309, 6.375], [2.772, 6.938, 23.862], [9.797, 8.3, 20.175], [2.768, 1.689, 23.865], [6.229, 3.133, 19.795], [6.27, 9.378, 23.921], [4.917, 4.557, 15.643], [4.517, 1.728, 21.911], [4.167, 3.087, 17.744], [9.771, 5.567, 22.391], [4.52, 2.982, 23.495], [1.021, 8.23, 23.493], [9.788, 4.298, 18.293], [8.019, 8.231, 23.492], [0.42, 7.899, 15.206], [0.898, 7.072, 19.786], [8.108, 0.607, 18.245], [8.019, 1.731, 21.91], [1.02, 2.98, 23.494], [1.132, 1.868, 19.855], [2.771, 9.379, 23.924], [2.812, 8.461, 16.911], [1.022, 4.452, 22.105], [1.016, 1.73, 21.909], [2.771, 4.13, 23.922], [9.769, 6.935, 23.863], [8.018, 6.98, 21.908], [4.332, 5.749, 18.342], [3.029, 9.823, 18.444], [6.268, 6.937, 23.863], [9.77, 4.126, 23.916], [2.637, 5.782, 20.198], [2.773, 0.317, 22.396], [9.657, 9.71, 18.687], [6.27, 1.688, 23.865], [6.27, 5.567, 22.392], [6.456, 1.953, 16.343], [9.818, 5.694, 20.252], [8.155, 6.943, 19.75], [4.533, 2.122, 19.804], [8.02, 9.704, 22.105], [6.27, 0.317, 22.395], [9.771, 9.375, 23.916], [6.271, 4.129, 23.92], [7.955, 2.005, 19.744], [4.518, 6.978, 21.906], [4.866, 8.788, 19.02], [6.35, 0.542, 20.214], [2.843, 0.59, 20.227], [4.822, 7.142, 14.621], [4.52, 4.452, 22.105], [4.52, 8.229, 23.493], [7.805, 8.628, 18.691], [1.319, 2.886, 18.022], [8.021, 2.982, 23.493], [6.355, 10.004, 18.379], [4.531, 1.557, 16.319], [4.52, 9.702, 22.106], [2.804, 3.19, 19.998], [2.769, 4.532, 18.317], [4.344, 7.042, 19.817], [9.772, 0.317, 22.393], [1.024, 9.703, 22.106], [2.771, 5.566, 22.392], [8.02, 4.453, 22.104], [4.635, 0.715, 18.33], [6.275, 6.253, 20.184], [0.988, 10.81, 18.504], [2.53, 8.293, 19.723], [9.842, 3.027, 19.829], [9.771, 1.685, 23.866], [1.019, 6.978, 21.908], [10.084, 0.054, 16.441], [0.855, 1.423, 16.616], [0.942, 5.661, 18.124], [5.505, 9.9, 16.412], [10.026, 2.954, 16.52], [6.012, 8.176, 15.61], [4.986, 0.204, 11.633], [1.464, 7.247, 16.529], [0.392, 8.094, 17.972], [2.675, 0.713, 16.787], [4.991, 4.918, 12.929], [8.059, 3.196, 17.977], [6.262, 7.111, 17.023], [2.644, 3.866, 14.108], [9.572, 9.538, 14.282], [3.838, 5.381, 14.44], [9.725, 0.54, 20.276], [2.383, 6.702, 13.686], [8.676, 1.594, 14.351], [2.53, 5.641, 16.242], [8.417, 5.751, 18.167], [7.719, 8.521, 15.036], [7.734, 4.286, 15.497], [8.328, 1.716, 12.388], [7.579, 10.392, 12.894], [8.172, 2.636, 15.904], [6.263, 4.786, 17.476]]}, "notes_on_the_results": {"known_limit": "Where our DFT code holds a lanthanide's 4f shell in the core, it uses pslibrary's PAW files with an added f projector. That projector was set by agreement with VASP, so a repeat in VASP isn't wholly independent. "}, "run_times": ["melt and quench of 2 cells with the learned potential PET-MAD, 64 runs (170 atoms): 2,063 to 6,745 s each on 4 vCPUs (AMD EPYC, Intel Xeon).", "r²SCAN relaxation in our DFT code, 128 runs (170 atoms): 132 to 729 s each on 16 vCPUs (AMD EPYC, Intel Xeon).", "HSE06 single point in our DFT code, 4 runs (170 atoms): 686 to 1,830 s each on 16 vCPUs (AMD EPYC, Intel Xeon)."]}